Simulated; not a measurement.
{"material": "amorphous Mg₃₆Al₃₃Si₃₁ oxide", "family": "silicate glasses and oxynitrides", "design": {"base": "Si", "second": "Al", "second_percent": 33, "third": "Mg", "third_percent": 36, "fourth": null, "fourth_percent": 0, "nitrogen": 0}, "nominal_atomic_percent": {"Al": 13.33, "Mg": 14.55, "O": 59.6, "Si": 12.53}, "method": "One cell of this glass, which learned potentials quenched from the melt and DFT then relaxed. One cell's values scatter about the glass's. Springs kept the hot anions from pairing. So fast a quench leaves more disorder than a real glass has, and the composition may really crystallise or unmix. VASP then calculated the cells in r²SCAN+rVV10 at one k-point, without spin. A cell counts as relaxed if no force is over 0.15 eV/Å. A learned potential proposes how the ions follow a strain or a field, and directions in which it slides are pinned. That can leave one cell's modulus a fifth too high. The moduli are Voigt's averages, an upper bound. Neighbours are counted within 1.32 times the cation's usual distance to its three nearest anions, and their means are over the cations. The mean bond length averages each kind of bond's median. The formation energy is from the elements' crystals and molecules, whose runs had their own cutoff and k-meshes, with no correction. The electrons' responses are plain r²SCAN's. The spectrum is of independent electrons on a finer mesh, with the empty bands raised by HSE06's shift. Tauc's line is fitted where α is 30,000 to 200,000 per cm, and no gap is given where it ends well below the cells' lowest transitions. The index is at 633 nm, from ε∞ in a finite field, with that spectrum's dispersion.", "check_against_measurements": {"summary": "Against measurements on dense films and bulk glasses of oxides and oxynitrides, this method's mean error, and its root-mean-square error in a change, were: density 1% low and 5% (45 cases); Young's modulus 18% low and 21% (29 cases); index 1% high and 3% (34 cases); dielectric constant κ 3% low and 37% (76 cases); Tauc gap 13% low and 23% (31 cases, and 1 with no value). Over amorphous materials of all sorts, they were 1% high and 2% for 50 bond lengths, and 1% high and 13% for 53 coordination numbers. No formation energy or thermal conductivity was compared.", "properties": {"density": {"bar": "met", "least_change_taken_as_resolved": "12%"}, "Young's modulus": {"bar": "missed, with an error in a change of 21% (23% among films), against a bar of 11% and 64% for predicting no change", "least_change_taken_as_resolved": "26%"}, "refractive index": {"bar": "missed, with an error in a change of 4.1% among films, against a bar of 3.5% and 19% for predicting no change", "least_change_taken_as_resolved": "7%"}, "dielectric constant κ": {"bar": "missed, with an error in a change of 37% (45% among films), against a bar of 15% and 90% for predicting no change", "least_change_taken_as_resolved": "57%"}, "Tauc gap": {"bar": "missed, with an error in a change of 23%, against a bar of 9% and 39% for predicting no change", "least_change_taken_as_resolved": "26%"}, "mean bond length": {"bar": "missed, with an error in a change of 2.7% among films, against a bar of 2% and 22% for predicting no change", "least_change_taken_as_resolved": "4%"}, "mean coordination number": {"bar": "missed, with an error in a change of 13% (15% among films), against a bar of 10% and 69% for predicting no change", "least_change_taken_as_resolved": "17%"}}}, "atoms_in_the_cell": {"Al": 14, "Mg": 15, "O": 62, "Si": 13}, "density_g_per_cm3": 2.972, "youngs_modulus_gpa": 119.359, "mean_coordination": 4.619, "mean_bond_length_angstrom": 1.864, "formation_energy_ev_per_atom": -3.075, "static_dielectric_constant": 7.699, "refractive_index": 1.632, "tauc_gap_ev": 5.78, "bulk_modulus_gpa": 91.328, "shear_modulus_gpa": 46.545, "electronic_dielectric_constant": 2.624, "hse06_gap_between_levels_at_gamma_ev": 5.594, "failures": [], "structure_from_the_learned_potential": {"cubic_cell_side_angstrom": 10.558, "positions_angstrom": {"Al": [[2.206, 2.934, 6.587], [5.321, 5.701, 2.96], [4.991, 6.56, 8.76], [2.704, 5.04, 1.627], [4.718, 0.595, 4.239], [6.259, 9.259, 9.883], [10.179, 3.756, 4.897], [1.007, 6.695, 3.991], [9.645, 2.171, 1.877], [3.629, 8.25, 4.16], [5.89, 6.948, 5.741], [0.286, 6.18, 1.171], [8.465, 0.033, 0.671], [6.07, 1.397, 9.428]], "Mg": [[1.212, 10.422, 0.622], [2.589, 6.13, 6.651], [6.566, 2.007, 1.993], [8.345, 1.15, 4.094], [3.442, 7.733, 0.91], [1.192, 1.663, 3.812], [8.704, 6.445, 4.007], [3.125, 0.712, 8.847], [5.181, 10.03, 6.761], [2.05, 10.197, 6.298], [4.531, 4.124, 7.29], [2.285, 2.263, 0.871], [1.064, 5.057, 9.001], [7.982, 6.681, 9.139], [8.093, 3.751, 9.7]], "O": [[1.401, 1.558, 9.717], [2.368, 4.32, 7.703], [1.393, 5.058, 0.393], [3.442, 3.874, 5.567], [6.788, 0.371, 0.129], [9.998, 1.513, 7.86], [8.92, 3.921, 6.072], [9.453, 5.794, 2.167], [4.935, 6.97, 4.225], [6.135, 2.914, 0.167], [4.138, 6.102, 1.716], [4.714, 6.308, 6.977], [0.086, 9.223, 6.484], [8.926, 7.521, 7.687], [4.5, 2.33, 9.015], [1.513, 6.92, 8.155], [5.25, 1.341, 5.87], [5.007, 0.718, 2.398], [6.402, 10.373, 4.18], [10.544, 5.428, 4.582], [7.491, 7.892, 3.709], [8.352, 0.921, 2.175], [4.981, 4.839, 9.173], [1.573, 6.594, 2.323], [8.779, 9.881, 4.811], [8.336, 10.118, 7.634], [4.827, 4.083, 3.397], [5.011, 9.07, 0.622], [2.618, 1.335, 7.069], [10.363, 9.303, 9.036], [7.889, 1.534, 6.056], [10.322, 7.942, 4.088], [9.762, 2.553, 3.65], [5.447, 10.423, 8.658], [6.258, 7.663, 9.066], [0.949, 2.813, 5.447], [3.317, 1.8, 3.977], [6.784, 2.417, 3.975], [3.579, 3.672, 0.635], [2.284, 3.946, 2.99], [0.79, 1.557, 1.845], [6.305, 3.68, 6.395], [7.321, 5.943, 5.618], [7.485, 2.013, 8.542], [7.648, 4.997, 8.163], [2.369, 7.252, 4.96], [7.025, 5.403, 2.704], [9.455, 1.422, 10.494], [10.037, 7.035, 10.426], [7.714, 5.491, 0.103], [2.727, 9.361, 8.047], [6.434, 8.616, 6.018], [3.873, 9.729, 5.15], [3.46, 9.062, 2.552], [8.119, 8.93, 10.347], [10.173, 3.655, 9.332], [1.836, 8.593, 10.492], [0.92, 10.393, 4.492], [3.175, 0.437, 0.599], [10.048, 9.592, 1.061], [8.496, 3.466, 1.379], [3.61, 7.234, 9.52]], "Si": [[8.451, 1.17, 7.544], [8.116, 5.055, 1.573], [9.754, 8.599, 10.379], [7.256, 9.121, 4.637], [9.523, 8.958, 7.667], [4.759, 3.549, 10.116], [4.23, 10.166, 1.537], [6.503, 2.3, 5.534], [10.331, 9.342, 4.858], [7.665, 4.702, 6.612], [10.46, 2.066, 9.341], [2.293, 8.093, 8.989], [3.492, 3.439, 3.983]]}}, "structure_relaxed_by_dft": {"cubic_cell_side_angstrom": 10.547, "positions_angstrom": {"Al": [[2.203, 2.921, 6.594], [5.324, 5.704, 2.959], [4.983, 6.55, 8.751], [2.71, 5.035, 1.633], [4.704, 0.592, 4.233], [6.254, 9.246, 9.871], [10.169, 3.75, 4.898], [1.003, 6.684, 3.989], [9.639, 2.171, 1.876], [3.619, 8.237, 4.153], [5.874, 6.941, 5.739], [0.296, 6.171, 1.169], [8.459, 0.034, 0.667], [6.066, 1.388, 9.417]], "Mg": [[1.211, 10.405, 0.645], [2.565, 6.124, 6.65], [6.559, 1.98, 1.981], [8.334, 1.155, 4.089], [3.436, 7.72, 0.908], [1.19, 1.669, 3.808], [8.694, 6.442, 4.006], [3.121, 0.705, 8.845], [5.178, 10.026, 6.75], [2.054, 10.186, 6.293], [4.516, 4.125, 7.287], [2.282, 2.261, 0.848], [1.053, 5.056, 8.997], [7.97, 6.676, 9.13], [8.072, 3.755, 9.69]], "O": [[1.399, 1.564, 9.699], [2.361, 4.31, 7.708], [1.401, 5.043, 0.395], [3.445, 3.851, 5.576], [6.777, 0.371, 0.137], [9.989, 1.515, 7.834], [8.904, 3.907, 6.062], [9.454, 5.796, 2.168], [4.93, 6.973, 4.217], [6.149, 2.92, 0.172], [4.144, 6.095, 1.709], [4.697, 6.302, 6.971], [0.091, 9.208, 6.471], [8.917, 7.504, 7.672], [4.497, 2.32, 9.028], [1.496, 6.913, 8.152], [5.236, 1.343, 5.857], [4.999, 0.714, 2.395], [6.395, 10.372, 4.175], [10.525, 5.425, 4.591], [7.493, 7.892, 3.687], [8.347, 0.925, 2.172], [4.973, 4.833, 9.165], [1.58, 6.589, 2.323], [8.771, 9.88, 4.803], [8.33, 10.105, 7.617], [4.827, 4.094, 3.412], [5.004, 9.054, 0.614], [2.625, 1.324, 7.067], [10.355, 9.295, 9.024], [7.872, 1.535, 6.039], [10.316, 7.937, 4.079], [9.753, 2.552, 3.649], [5.45, 10.407, 8.645], [6.249, 7.654, 9.054], [0.956, 2.814, 5.443], [3.311, 1.798, 3.96], [6.775, 2.422, 3.956], [3.586, 3.661, 0.656], [2.28, 3.961, 3.007], [0.793, 1.561, 1.84], [6.289, 3.68, 6.393], [7.304, 5.938, 5.61], [7.475, 2.012, 8.53], [7.636, 4.997, 8.156], [2.365, 7.241, 4.96], [7.027, 5.391, 2.71], [9.444, 1.412, 10.473], [10.028, 7.015, 10.41], [7.701, 5.495, 0.106], [2.727, 9.346, 8.038], [6.424, 8.606, 6.006], [3.866, 9.713, 5.143], [3.447, 9.047, 2.545], [8.109, 8.917, 10.327], [10.151, 3.656, 9.318], [1.826, 8.582, 10.489], [0.927, 10.39, 4.482], [3.168, 0.435, 0.59], [10.032, 9.579, 1.066], [8.519, 3.473, 1.362], [3.599, 7.217, 9.514]], "Si": [[8.439, 1.171, 7.524], [8.117, 5.055, 1.574], [9.748, 8.584, 10.368], [7.248, 9.115, 4.624], [9.517, 8.944, 7.655], [4.762, 3.549, 10.118], [4.225, 10.15, 1.53], [6.486, 2.307, 5.517], [10.322, 9.338, 4.847], [7.652, 4.696, 6.604], [10.445, 2.064, 9.321], [2.286, 8.083, 8.982], [3.492, 3.436, 3.986]]}}, "run_times": ["melt and quench on the learned potential PET-MAD-S 1.6 (with VASP's single points, to correct its pressure), 6 runs (99 to 104 atoms): 6,436 to 7,149 s each on 4 vCPUs (AMD EPYC).", "r²SCAN+rVV10 relaxation in VASP, 6 runs (99 to 104 atoms): 206 to 388 s each on 16 vCPUs (AMD EPYC, Intel Xeon).", "r²SCAN response to a field in VASP, 4 runs (104 atoms): 504 to 1,086 s each on 16 vCPUs (AMD EPYC, Intel Xeon).", "r²SCAN+rVV10 force constants in VASP, 4 runs (104 atoms): 463 to 647 s each on 16 vCPUs (AMD EPYC, Intel Xeon).", "r²SCAN+rVV10 elastic constants in VASP, 6 runs (99 to 104 atoms): 542 to 766 s each on 16 vCPUs (AMD EPYC, Intel Xeon).", "HSE06 levels in VASP, 4 runs (104 atoms): 109 to 184 s each on 16 vCPUs (AMD EPYC, Intel Xeon).", "r²SCAN optical spectrum in VASP, 4 runs (104 atoms): 435 to 548 s each on 16 vCPUs (AMD EPYC, Intel Xeon)."]}